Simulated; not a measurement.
{"property": "binding energies and charge levels of a defect pair", "host": "monoclinic HfO₂", "formula": "HfO2", "space_group": "P2_1/c", "defect": "Nb on a site of Hf next to S on a site of O", "symbol": "Nb_Hf–S_O", "method": "The defects' values and the gaps are calculated by DFT, and not measured. The main ones are the hybrid HSE06's, with PBE0's and r²SCAN's beside them where those were obtained. The program is the DFT code, a plane-wave PAW code, at 420 eV, with one mean-value k-point in each supercell. In every functional the cell is held at r²SCAN's lattice, and the host's sites and the distances between them are r²SCAN's. At each charge r²SCAN relaxed many starts in the small cell (sites, bonds made or broken, spins and random moves), and the best of those in the main cell. HSE06 then relaxed the best few at the charges that might be stable, with further starts where a carrier might settle on one atom. PBE0, whose gap is wider, relaxed HSE06's lowest states again. Charged cells have Kumagai and Oba's correction (Phys. Rev. B 89, 195205), by our own code, with the static permittivity. Band edges are the perfect crystal's in the same functional, a hybrid's from a coarse mesh plus r²SCAN's change to a fine one, and they aren't shifted to the measured gap. As a check of the size, r²SCAN's lowest structures were relaxed again in the large cell. There is no spin–orbit coupling, dispersion term or vibrational energy. Each run's spin is collinear and fixed. Open shells with no net spin were tried only on dangling bonds in a covalent crystal, or where some moments had turned over by themselves. Holes on separate anions were mostly tried only with parallel spins, so their net spin is undecided.", "known_error": "Against 60 measured levels of pairs, most of them in Si and none a deep one in an oxide, this method's HSE06 missed by 0.09 eV on average and by at most 0.42, so close levels or spins may be in the wrong order, and 14 of the 60 came out metastable or at or beyond a band's edge. Against 18 measured binding energies HSE06 missed by 0.21 eV on average and by at most 0.74, nearly always binding too strongly. Other functionals' values weren't checked against measurements. Levels in wide-gap oxides and nitrides are probably less sure, since they move with the share of exact exchange. The large cell moved about 95% of r²SCAN's levels and bindings by 0.09 eV or less, though it tends to move a layered host's further. Searching 61 defects again, with three times the random moves, found a lower state in HSE06 for 5 of them, by 0.2 to 0.5 eV, and at 7 of 183 stable charges.", "definitions": "The two parts are nearest neighbours of their kinds of site, and an interstitial lies beside its partner or on an atom beside it. A binding energy is the separate parts' energy less the pair's, so it's positive where they attract. At a fixed charge the parts share it in the cheapest way that their counted states allow, which may leave a hole (h⁺) or an electron (e⁻) to the crystal. At a given Fermi level each has its own stable charge, and electrons come and go at that level. A neutral defect is the lowest of its neutral state and its charged ones with their carriers given to the crystal, at the band's edge or self-trapped. Each charge has the lowest sites, shape and spin that were found for it, so a level may join states on unlike sites. Levels are thermodynamic. Stable charges, structures and unlabelled values are HSE06's. A level at or just beyond an edge is of a localised state, and may lie inside the real gap, above all where HSE06's is too narrow. Another functional's values are for the same charges, from its own valence band, and may lie outside its own gap. They're left out where no such state was obtained in it, or its lowest isn't counted. A state isn't counted if a carrier has over 30% of its weight spread on the far half of the atoms, so shallow, hydrogen-like levels are missing, and such a donor or acceptor shows as charged across the gap. Nor is one in which the host breaks down at an extreme charge, by joining its anions with more holes than the parts bring or by further atoms leaving their sites, though most that have a milder charge's shape do count, as do most pairs with v_O at +2. Such states weren't searched in full. A state's energy is its cell's less the perfect cell's, with its electrons exchanged at the valence band's top and no reservoir for its atoms. Its nearest atoms are in Å from its middle. An atom's moment is the spin in its share of the cell, which can be a neighbour's dangling bond's. A small v is a vacancy.", "notes_with_values_in_HSE06_unless_they_name_another_method": ["Some of these results are doubtful; see the notes after them."], "band_gap_eV": {"HSE06": 5.69, "PBE0": 6.45, "r2SCAN": 4.59}, "binding_energies": {"at_fixed_charge": [{"reaction": "Nb_Hf(+1) + S_O(+6) → Nb_Hf–S_O(+7)", "doubt": "Undecided, since in HSE06 it would move by -1.4 eV with the rearranged states that aren't counted.", "binding_eV": {"HSE06": -1.4, "PBE0": -1.4, "r2SCAN": -1.31, "r2SCAN_in_the_large_cell": -1.47}}, {"reaction": "Nb_Hf(+1) + S_O(+4) → Nb_Hf–S_O(+5)", "binding_eV": {"HSE06": -0.62, "PBE0": -0.63, "r2SCAN": -0.64, "r2SCAN_in_the_large_cell": -0.63}}, {"reaction": "Nb_Hf(+1) + S_O(+2) → Nb_Hf–S_O(+3)", "binding_eV": {"HSE06": -0.28, "PBE0": -0.29, "r2SCAN": -0.29, "r2SCAN_in_the_large_cell": -0.3}}, {"reaction": "Nb_Hf(+1) + S_O(0) → Nb_Hf–S_O(+1)", "binding_eV": {"HSE06": 0.25, "PBE0": 0.25, "r2SCAN": 0.23, "r2SCAN_in_the_large_cell": 0.22}}, {"reaction": "Nb_Hf(0) + S_O(0) → Nb_Hf–S_O(0)", "binding_eV": {"HSE06": 0.35, "PBE0": 0.35, "r2SCAN": 0.35, "r2SCAN_in_the_large_cell": 0.36}}, {"reaction": "Nb_Hf(-1) + S_O(0) → Nb_Hf–S_O(-1)", "binding_eV": {"HSE06": 0.6, "PBE0": 0.59, "r2SCAN": 0.58, "r2SCAN_in_the_large_cell": 0.59}}, {"reaction": "Nb_Hf(-1) + S_O(-1) → Nb_Hf–S_O(-2)", "binding_eV": {"HSE06": 0.64, "PBE0": 0.64, "r2SCAN": 0.62}}], "by_fermi_level_in_HSE06": [{"fermi_level": "the host's own trapped hole's", "reaction": "Nb_Hf(+1) + S_O(+8) + 2 e⁻ → Nb_Hf–S_O(+7)", "doubt": "Undecided, since in HSE06 it would move by -0.8 eV with the rearranged states that aren't counted.", "binding_eV": {"HSE06": -2.02}}, {"fermi_level": "mid-gap", "reaction": "Nb_Hf(+1) + S_O(0) → Nb_Hf–S_O(+1)", "binding_eV": {"HSE06": 0.25}}, {"fermi_level": "the conduction band's bottom", "reaction": "Nb_Hf(-1) + S_O(-1) → Nb_Hf–S_O(-2)", "binding_eV": {"HSE06": 0.64}}], "between_neutral_defects_in_HSE06": {"binding_eV": {"HSE06": 0.35}, "with_their_carriers_in_the_crystal": []}}, "stable_charges_in_HSE06": [7, 5, 3, 1, 0, -1, -2], "charge_transition_levels": [{"transition": "(+7/+5)", "above_valence_band_eV": {"HSE06": 0.63, "PBE0": 1.01, "r2SCAN": -0.11, "r2SCAN_in_the_large_cell": -0.18}, "below_conduction_band_in_HSE06_eV": 5.06}, {"transition": "(+5/+3)", "above_valence_band_eV": {"HSE06": 1.29, "PBE0": 1.67, "r2SCAN": 0.49, "r2SCAN_in_the_large_cell": 0.53}, "below_conduction_band_in_HSE06_eV": 4.4}, {"transition": "(+3/+1)", "above_valence_band_eV": {"HSE06": 1.76, "PBE0": 2.14, "r2SCAN": 0.97, "r2SCAN_in_the_large_cell": 0.98}, "below_conduction_band_in_HSE06_eV": 3.93}, {"transition": "(+1/0)", "above_valence_band_eV": {"HSE06": 3.64, "PBE0": 4.02, "r2SCAN": 3.04, "r2SCAN_in_the_large_cell": 3.01}, "below_conduction_band_in_HSE06_eV": 2.04}, {"transition": "(0/-1)", "above_valence_band_eV": {"HSE06": 4.27, "PBE0": 4.66, "r2SCAN": 3.53, "r2SCAN_in_the_large_cell": 3.53}, "below_conduction_band_in_HSE06_eV": 1.41}, {"transition": "(-1/-2)", "above_valence_band_eV": {"HSE06": 5.52, "PBE0": 5.94, "r2SCAN": 4.66, "r2SCAN_in_the_large_cell": 4.67}, "below_conduction_band_in_HSE06_eV": 0.16}], "levels_of_metastable_charges_between": [{"transition": "(+7/+6)", "above_valence_band_eV": {"HSE06": 1.26, "r2SCAN": 0.35}, "below_conduction_band_in_HSE06_eV": 4.43}, {"transition": "(+6/+5)", "above_valence_band_eV": {"HSE06": 0.0, "r2SCAN": -0.58}, "below_conduction_band_in_HSE06_eV": 5.69}, {"transition": "(+5/+4)", "above_valence_band_eV": {"HSE06": 1.92, "r2SCAN": 0.99}, "below_conduction_band_in_HSE06_eV": 3.77}, {"transition": "(+4/+3)", "above_valence_band_eV": {"HSE06": 0.66, "r2SCAN": 0.0}, "below_conduction_band_in_HSE06_eV": 5.03}, {"transition": "(+3/+2)", "above_valence_band_eV": {"HSE06": 2.24, "r2SCAN": 1.33}, "below_conduction_band_in_HSE06_eV": 3.45}, {"transition": "(+2/+1)", "above_valence_band_eV": {"HSE06": 1.28, "r2SCAN": 0.61}, "below_conduction_band_in_HSE06_eV": 4.4}], "parts_alone": {"Nb_Hf": {"stable_charges_in_HSE06": [1, 0, -1], "charge_transition_levels": [{"transition": "(+1/0)", "above_valence_band_eV": {"HSE06": 3.75, "PBE0": 4.13, "r2SCAN": 3.15, "r2SCAN_in_the_large_cell": 3.15}, "below_conduction_band_in_HSE06_eV": 1.94}, {"transition": "(0/-1)", "above_valence_band_eV": {"HSE06": 4.51, "PBE0": 4.9, "r2SCAN": 3.76, "r2SCAN_in_the_large_cell": 3.76}, "below_conduction_band_in_HSE06_eV": 1.17}]}, "S_O": {"stable_charges_in_HSE06": [8, 6, 4, 2, 0, -1], "charge_transition_levels": [{"transition": "(+8/+6)", "above_valence_band_eV": {"HSE06": 0.42, "PBE0": 0.8, "r2SCAN": -0.34, "r2SCAN_in_the_large_cell": -0.28}, "below_conduction_band_in_HSE06_eV": 5.27}, {"transition": "(+6/+4)", "above_valence_band_eV": {"HSE06": 1.02, "PBE0": 1.39, "r2SCAN": 0.22, "r2SCAN_in_the_large_cell": 0.23}, "below_conduction_band_in_HSE06_eV": 4.67}, {"transition": "(+4/+2)", "above_valence_band_eV": {"HSE06": 1.46, "PBE0": 1.84, "r2SCAN": 0.67, "r2SCAN_in_the_large_cell": 0.69}, "below_conduction_band_in_HSE06_eV": 4.22}, {"transition": "(+2/0)", "above_valence_band_eV": {"HSE06": 2.02, "PBE0": 2.41, "r2SCAN": 1.23, "r2SCAN_in_the_large_cell": 1.24}, "below_conduction_band_in_HSE06_eV": 3.66}, {"transition": "(0/-1)", "above_valence_band_eV": {"HSE06": 5.57, "PBE0": 5.98, "r2SCAN": 4.71}, "below_conduction_band_in_HSE06_eV": 0.12}], "levels_of_metastable_charges_between": [{"transition": "(+8/+7)", "above_valence_band_eV": {"HSE06": 1.33, "r2SCAN": 0.43}, "below_conduction_band_in_HSE06_eV": 4.35}, {"transition": "(+6/+5)", "above_valence_band_eV": {"HSE06": 1.72, "r2SCAN": 0.73}, "below_conduction_band_in_HSE06_eV": 3.97}, {"transition": "(+5/+4)", "above_valence_band_eV": {"HSE06": 0.32, "r2SCAN": -0.29}, "below_conduction_band_in_HSE06_eV": 5.37}, {"transition": "(+4/+3)", "above_valence_band_eV": {"HSE06": 2.04, "PBE0": 2.42, "r2SCAN": 1.09, "r2SCAN_in_the_large_cell": 1.15}, "below_conduction_band_in_HSE06_eV": 3.64}, {"transition": "(+3/+2)", "above_valence_band_eV": {"HSE06": 0.88, "PBE0": 1.25, "r2SCAN": 0.25, "r2SCAN_in_the_large_cell": 0.24}, "below_conduction_band_in_HSE06_eV": 4.8}, {"transition": "(+2/+1)", "above_valence_band_eV": {"HSE06": 2.51, "PBE0": 2.9, "r2SCAN": 1.58, "r2SCAN_in_the_large_cell": 1.61}, "below_conduction_band_in_HSE06_eV": 3.18}, {"transition": "(+1/0)", "above_valence_band_eV": {"HSE06": 1.54, "PBE0": 1.92, "r2SCAN": 0.88, "r2SCAN_in_the_large_cell": 0.87}, "below_conduction_band_in_HSE06_eV": 4.15}]}}, "states": [{"method": "HSE06", "charge": 7, "stable_for_fermi_levels_eV": [0.0, 0.63], "net_spin_μB": 0, "structure": "One Nb lies 0.36 Å from a 7-fold site of Hf, with 6 O at 1.82 to 2.20 Å and 1 S at 2.75 Å. One S lies between the sites, with 3 O at 1.51 to 1.54 Å, 3 Hf at 2.72 to 3.00 Å and 1 Nb at 2.75 Å. A 4-fold site of O is empty, 2.50 Å from the Nb and 1.95 Å from the S. Those two atoms are 2.75 Å apart. Of the host's other atoms, these have drawn apart: Hf–O from 2.14 to 2.87 Å.", "energy_eV": {"HSE06": 10826.581}, "of_which_Kumagai_Oba_correction_eV": 4.242, "nearest_atoms": ["Nb 0.05 1.43 -0.77", "S 0.88 -1.01 0.18", "O 1.30 -2.17 -0.69", "O 1.51 -1.07 1.57", "O 1.76 0.09 -0.45", "O 1.30 2.63 -1.31", "O -1.38 2.20 0.29", "O -0.98 2.25 -2.26", "O -0.46 -0.18 -1.83", "O 0.80 1.63 1.16", "O -2.93 0.00 -0.20", "Hf -2.64 0.72 1.67", "O -1.42 -2.78 0.44", "Hf -2.15 -1.58 -1.16", "O -1.28 -0.40 3.01", "Hf -0.46 -2.16 2.25", "O 0.76 -3.58 1.43", "Hf 3.41 -1.50 -1.16"], "next_state_found": {"method": "HSE06", "higher_by_eV": {"HSE06": 0.54}, "net_spin_μB": 0, "structure": "One Nb lies 0.38 Å from a 7-fold site of Hf, with 6 O at 1.85 to 2.21 Å and 1 S at 3.05 Å. One S lies between the sites, with 3 O at 1.52 to 1.57 Å and 5 Hf at 2.77 to 2.99 Å. One O lies between the sites, with 1 S at 1.52 Å, 4 Hf at 2.35 to 3.00 Å and 6 O at 2.39 to 2.70 Å. A 3-fold site of O is empty, 2.38 Å from the Nb, 3.02 Å from the S and 4.16 Å from the O. A 3-fold site of O is empty, 5.00 Å from the Nb, 2.51 Å from the S and 1.09 Å from the O. The two empty sites are 5.17 Å apart. Of the host's other atoms, these have drawn apart: O–Hf from 2.04 to 2.88 Å."}}, {"method": "HSE06", "charge": 6, "stable_for_fermi_levels_eV": null, "net_spin_μB": 1, "structure": "One S lies between the sites, with 2 O at 1.55 to 1.58 Å, 3 Hf at 2.59 to 2.98 Å and 1 Nb at 3.15 Å. One Nb lies on a 7-fold site of Hf, with 7 O at 1.87 to 2.31 Å and 1 S at 3.15 Å. A 3-fold site of O is empty, 1.97 Å from the S and 4.10 Å from the Nb. Those two atoms are 3.15 Å apart. Its largest moments, in μB, are 0.50 on S, 0.12 on O and 0.10 on O.", "energy_eV": {"HSE06": 10827.841}, "of_which_Kumagai_Oba_correction_eV": 3.181}, {"method": "HSE06", "charge": 5, "stable_for_fermi_levels_eV": [0.63, 1.29], "net_spin_μB": 0, "structure": "One Nb lies 0.41 Å from a 7-fold site of Hf, with 6 O at 1.93 to 2.24 Å and 1 S at 2.45 Å. One S lies between the sites, with 2 O at 1.59 to 1.63 Å, 1 Nb at 2.45 Å and 2 Hf at 2.69 to 2.92 Å. A 3-fold site of O is empty, 2.38 Å from the Nb and 1.94 Å from the S. Those two atoms are 2.45 Å apart.", "energy_eV": {"HSE06": 10827.842}, "of_which_Kumagai_Oba_correction_eV": 2.313, "nearest_atoms": ["Nb -1.21 0.45 0.70", "S 0.87 0.68 -0.57", "O 1.01 1.93 -1.54", "O 0.74 1.55 0.80", "O -1.94 1.85 1.82", "O -2.51 -0.71 1.55", "O -0.07 -0.42 2.02", "O -1.57 1.84 -0.73", "O -1.77 -0.70 -0.91", "Hf -0.46 -1.90 -2.15", "O 0.80 -0.31 -2.64", "Hf 2.30 -2.32 0.16", "O 1.29 -2.78 -1.61", "O 0.87 -3.56 0.89", "Hf 2.66 0.69 -2.57", "O 3.26 -0.75 -1.11", "O 2.67 -0.73 1.47", "Hf 2.18 3.19 0.16", "O -1.46 -3.32 -0.87", "O 3.52 1.86 -0.90"], "next_state_found": {"method": "HSE06", "higher_by_eV": {"HSE06": 0.07}, "net_spin_μB": 0, "structure": "One Nb lies 0.50 Å from a 7-fold site of Hf, with 6 O at 1.93 to 2.49 Å and 1 S at 2.43 Å. One S lies between the sites, with 2 O at 1.59 to 1.60 Å, 1 Nb at 2.43 Å and 3 Hf at 2.78 to 3.05 Å. A 3-fold site of O is empty, 2.44 Å from the Nb and 1.84 Å from the S. Those two atoms are 2.43 Å apart."}}, {"method": "HSE06", "charge": 4, "stable_for_fermi_levels_eV": null, "net_spin_μB": 1, "structure": "One S lies between the sites, with 2 O at 1.67 to 1.96 Å, 1 Nb at 2.41 Å and 3 Hf at 2.71 to 2.94 Å. One Nb lies 0.34 Å from a 7-fold site of Hf, with 6 O at 1.96 to 2.12 Å and 1 S at 2.41 Å. A 3-fold site of O is empty, 1.41 Å from the S and 2.32 Å from the Nb. Those two atoms are 2.41 Å apart. Its largest moments, in μB, are 0.42 on S, 0.25 on O and 0.14 on O.", "energy_eV": {"HSE06": 10829.76}, "of_which_Kumagai_Oba_correction_eV": 1.438}, {"method": "HSE06", "charge": 3, "stable_for_fermi_levels_eV": [1.29, 1.76], "net_spin_μB": 0, "structure": "One Nb lies 0.31 Å from a 7-fold site of Hf, with 6 O at 1.89 to 2.27 Å and 1 S at 2.41 Å. One S lies between the sites, with 1 O at 1.67 Å, 1 Nb at 2.41 Å and 2 Hf at 2.56 to 2.63 Å. A 3-fold site of O is empty, 2.33 Å from the Nb and 1.29 Å from the S. Those two atoms are 2.41 Å apart.", "energy_eV": {"HSE06": 10830.421}, "of_which_Kumagai_Oba_correction_eV": 0.812, "nearest_atoms": ["Nb -0.81 -1.28 0.06", "S 0.28 0.80 0.59", "O 0.20 -0.31 1.84", "O 0.94 -1.99 0.22", "O -1.33 -2.54 -1.31", "O -1.68 -2.55 1.26", "O -1.55 -0.07 -1.51", "O -2.21 -0.02 1.06", "Hf -0.24 1.19 -2.66", "Hf 2.52 1.64 -0.34", "O 1.50 2.11 -2.14", "O 1.20 3.17 0.28", "Hf -1.16 1.24 2.74", "O 0.94 -0.37 -3.19", "O 0.63 2.23 2.96", "O 2.96 0.09 1.04", "O -1.22 2.60 -1.31", "O -1.81 2.65 1.29", "O 3.34 0.05 -1.56"], "next_state_found": {"method": "HSE06", "higher_by_eV": {"HSE06": 0.06}, "net_spin_μB": 0, "structure": "One Nb lies 0.35 Å from a 7-fold site of Hf, with 6 O at 1.95 to 2.19 Å and 1 S at 2.35 Å. One S lies between the sites, with 1 O at 1.67 Å, 1 Nb at 2.35 Å and 3 Hf at 2.69 to 3.03 Å. A 3-fold site of O is empty, 2.31 Å from the Nb and 1.42 Å from the S. Those two atoms are 2.35 Å apart."}}, {"method": "HSE06", "charge": 2, "stable_for_fermi_levels_eV": null, "net_spin_μB": 1, "structure": "One Nb lies 0.30 Å from a 7-fold site of Hf, with 6 O at 1.91 to 2.20 Å and 1 S at 2.37 Å. One S lies between the sites, with 7 O at 2.28 to 2.91 Å, 1 Nb at 2.37 Å and 3 Hf at 2.48 to 2.93 Å. A 3-fold site of O is empty, 2.33 Å from the Nb and 1.01 Å from the S. Those two atoms are 2.37 Å apart. Its largest moments, in μB, are 0.52 on S and 0.30 on O.", "energy_eV": {"HSE06": 10832.656}, "of_which_Kumagai_Oba_correction_eV": 0.354}, {"method": "HSE06", "charge": 1, "stable_for_fermi_levels_eV": [1.76, 3.64], "net_spin_μB": 0, "structure": "One Nb lies on a 7-fold site of Hf, with 6 O at 1.92 to 2.24 Å and 1 S at 2.32 Å. One S lies 0.71 Å from a 3-fold site of O, with 1 Nb at 2.32 Å, 2 Hf at 2.41 to 2.56 Å and 9 O at 2.63 to 2.99 Å. Those two atoms are 2.32 Å apart.", "energy_eV": {"HSE06": 10833.941}, "of_which_Kumagai_Oba_correction_eV": 0.084, "nearest_atoms": ["Nb -0.53 -1.03 0.11", "S 0.53 1.03 -0.11", "O 1.20 -1.85 0.27", "O -1.03 -2.32 -1.30", "O -1.47 -2.40 1.25", "O -1.99 0.19 1.00", "O 0.18 -0.44 2.11", "O -1.46 0.13 -1.57", "Hf 2.77 1.88 -0.38", "Hf 0.06 1.40 -2.60", "O 1.52 3.47 0.23", "O -1.05 2.95 -1.42", "O 1.83 2.40 -2.27", "O -1.47 2.79 1.23"], "next_state_found": {"method": "HSE06", "higher_by_eV": {"HSE06": 0.07}, "net_spin_μB": 0, "structure": "One Nb lies on a 7-fold site of Hf, with 6 O at 2.00 to 2.17 Å and 1 S at 2.31 Å. One S lies 0.59 Å from a 3-fold site of O, with 1 Nb at 2.31 Å, 2 Hf at 2.39 to 2.51 Å and 8 O at 2.64 to 3.04 Å. Those two atoms are 2.31 Å apart."}}, {"method": "HSE06", "charge": 0, "stable_for_fermi_levels_eV": [3.64, 4.27], "net_spin_μB": 1, "structure": "One Nb lies on a 7-fold site of Hf, with 6 O at 2.09 to 2.22 Å and 1 S at 2.31 Å. One S lies 0.68 Å from a 3-fold site of O, with 1 Nb at 2.31 Å, 2 Hf at 2.38 to 2.54 Å and 9 O at 2.66 to 3.08 Å. Those two atoms are 2.31 Å apart. Its largest moments, in μB, are 0.74 on Nb.", "energy_eV": {"HSE06": 10837.585}, "of_which_Kumagai_Oba_correction_eV": 0, "nearest_atoms": ["Nb -1.07 0.43 0.12", "S 1.07 -0.43 -0.12", "O 0.12 2.03 -0.49", "O -0.22 0.91 1.99", "O -2.06 1.34 -1.49", "O -2.56 1.48 1.18", "O -1.55 -1.12 -1.28", "O -1.96 -1.22 1.33", "Hf 2.18 -2.52 -0.39", "Hf 1.60 -0.09 2.33", "O 3.15 -1.30 1.35", "O 1.45 -1.90 -2.41", "O 2.71 1.48 1.16", "O 3.68 -1.23 -1.30"], "next_state_found": {"method": "HSE06", "higher_by_eV": {"HSE06": 0.06}, "net_spin_μB": 1, "structure": "One S lies 0.69 Å from a 3-fold site of O, with 1 Nb at 2.32 Å, 3 Hf at 2.39 to 3.04 Å and 8 O at 2.66 to 3.01 Å. One Nb lies on a 7-fold site of Hf, with 6 O at 2.03 to 2.28 Å and 1 S at 2.32 Å. Those two atoms are 2.32 Å apart. Its largest moments, in μB, are 0.74 on Nb."}}, {"method": "HSE06", "charge": -1, "stable_for_fermi_levels_eV": [4.27, 5.52], "net_spin_μB": 2, "structure": "One S lies 0.70 Å from a 3-fold site of O, with 1 Nb at 2.33 Å, 3 Hf at 2.37 to 3.05 Å and 8 O at 2.68 to 3.02 Å. One Nb lies on a 7-fold site of Hf, with 6 O at 2.15 to 2.25 Å and 1 S at 2.33 Å. Those two atoms are 2.33 Å apart. Its largest moments, in μB, are 1.42 on Nb.", "energy_eV": {"HSE06": 10841.857}, "of_which_Kumagai_Oba_correction_eV": 0.091, "nearest_atoms": ["S 1.08 -0.41 -0.14", "Nb -1.08 0.41 0.14", "O 0.14 2.07 -0.49", "O -0.19 0.93 2.04", "O -2.62 1.51 1.22", "O -2.10 1.38 -1.53", "O -1.56 -1.20 -1.33", "O -1.98 -1.26 1.33", "Hf 2.18 -2.50 -0.39", "Hf 1.59 -0.09 2.32", "O 3.17 -1.30 1.34", "O 1.46 -1.91 -2.43", "O 2.73 1.49 1.16", "O 3.69 -1.24 -1.31"], "next_state_found": {"method": "HSE06", "higher_by_eV": {"HSE06": 0.43}, "net_spin_μB": 2, "structure": "One Nb lies on a 7-fold site of Hf, with 6 O at 2.05 to 2.40 Å and 1 S at 2.30 Å. One S lies on a 4-fold site of O, with 1 Nb at 2.30 Å, 3 Hf at 2.40 to 2.47 Å and 8 O at 2.70 to 2.95 Å. Those two atoms are 2.30 Å apart. Its largest moments, in μB, are 1.38 on Nb and 0.10 on O."}}, {"method": "HSE06", "charge": -2, "stable_for_fermi_levels_eV": [5.52, 5.69], "net_spin_μB": 1, "structure": "One S lies 0.65 Å from a 3-fold site of O, with 1 Nb at 2.36 Å, 2 Hf at 2.37 to 2.52 Å and 7 O at 2.66 to 3.05 Å. One Nb lies 0.36 Å from a 7-fold site of Hf, with 6 O at 2.13 to 2.34 Å and 1 S at 2.36 Å. Those two atoms are 2.36 Å apart. Its largest moments, in μB, are 0.80 on Nb.", "energy_eV": {"HSE06": 10847.379}, "of_which_Kumagai_Oba_correction_eV": 0.354, "nearest_atoms": ["S 1.07 -0.46 -0.16", "Nb -1.07 0.46 0.16", "O -0.13 0.92 2.01", "O 0.27 2.04 -0.57", "O -2.03 1.36 -1.63", "O -2.70 1.51 1.29", "O -1.89 -1.34 1.29", "O -1.50 -1.24 -1.38", "Hf 2.24 -2.51 -0.42", "Hf 1.64 -0.12 2.27", "O 3.24 -1.33 1.30", "O 1.53 -1.94 -2.46", "O 2.80 1.45 1.11"], "next_state_found": {"method": "HSE06", "higher_by_eV": {"HSE06": 0.38}, "net_spin_μB": 3, "structure": "One Nb lies 0.49 Å from a 7-fold site of Hf, with 5 O at 2.10 to 2.29 Å and 1 S at 2.36 Å. One S lies 0.34 Å from a 4-fold site of O, with 1 Nb at 2.36 Å, 3 Hf at 2.45 to 2.49 Å and 8 O at 2.76 to 3.05 Å. Those two atoms are 2.36 Å apart. Its largest moments, in μB, are 1.90 on Nb, 0.14 on O, 0.12 on O and 0.11 on O."}}, {"method": "HSE06", "charge": -3, "stable_for_fermi_levels_eV": null, "net_spin_μB": 0, "structure": "One Nb lies 0.61 Å from a 7-fold site of Hf, with 5 O at 2.05 to 2.31 Å, 1 S at 2.40 Å and 1 Hf at 2.74 Å. One S lies 0.56 Å from a 3-fold site of O, with 3 Hf at 2.36 to 3.22 Å, 1 Nb at 2.40 Å and 6 O at 2.70 to 2.97 Å. Those two atoms are 2.40 Å apart.", "energy_eV": {"HSE06": 10853.134}, "of_which_Kumagai_Oba_correction_eV": 0.774}, {"method": "HSE06", "charge": -4, "stable_for_fermi_levels_eV": null, "net_spin_μB": 1, "structure": "One S lies between the sites, with 3 Hf at 2.34 to 2.55 Å, 1 Nb at 2.45 Å and 7 O at 2.65 to 2.96 Å. One Nb lies 0.66 Å from a 7-fold site of Hf, with 4 O at 2.11 to 2.29 Å, 1 S at 2.45 Å and 1 Hf at 2.82 Å. A 3-fold site of O is empty, 1.27 Å from the S and 1.48 Å from the Nb. Those two atoms are 2.45 Å apart. Its largest moments, in μB, are 0.70 on Nb.", "energy_eV": {"HSE06": 10859.031}, "of_which_Kumagai_Oba_correction_eV": 1.38}, {"method": "HSE06", "charge": -5, "stable_for_fermi_levels_eV": null, "net_spin_μB": 0, "structure": "One S lies between the sites, with 3 Hf at 2.34 to 2.55 Å, 1 Nb at 2.47 Å and 6 O at 2.69 to 2.89 Å. One Nb lies 0.72 Å from a 7-fold site of Hf, with 4 O at 2.14 to 2.35 Å, 1 S at 2.47 Å and 2 Hf at 2.77 to 2.83 Å. A 3-fold site of O is empty, 1.30 Å from the S and 1.43 Å from the Nb. Those two atoms are 2.47 Å apart. Of the host's other atoms, these have drawn together: O–Hf from 3.75 to 2.89 Å.", "energy_eV": {"HSE06": 10865.192}, "of_which_Kumagai_Oba_correction_eV": 2.112}], "search": {"charges_tried": [-5, -4, -3, -2, -1, 0, 1, 2, 3, 4, 5, 6, 7, 8], "r2SCAN_relaxations_in_the_small_cell": 818, "r2SCAN_relaxations_in_the_main_cell": 111, "HSE06_relaxations": 56}, "host_crystal": {"lattice": "relaxed in r²SCAN", "primitive_cell_Å": ["5.1140 0.0000 -0.0063", "0.0000 5.1815 0.0000", "-0.8642 0.0000 5.2243"], "atoms_Å": ["Hf 0.8923 0.2168 1.5230", "Hf 3.3574 4.9648 3.6950", "Hf 3.7896 2.8075 1.0828", "Hf 0.4602 2.3740 4.1351", "O -0.1845 3.8465 2.7241", "O 4.4343 1.3350 2.4938", "O 4.0022 1.2557 5.1060", "O 0.2476 3.9258 0.1120", "O 1.6318 0.8613 3.4243", "O 2.6180 4.3202 1.7937", "O 2.1859 3.4521 4.4058", "O 2.0639 1.7294 0.8121"], "static_permittivity_in_r2SCAN_xx_yy_zz": [19.8, 18.3, 15.0], "supercells": {"small": {"atoms": 96, "nearest_image_Å": 10.6}, "main": {"atoms": 144, "nearest_image_Å": 12.4, "matrix": [[-1, 2, -1], [1, 2, 1], [2, -1, -1]], "k_point": [0.23, -0.23, -0.208]}, "large": {"atoms": 288, "nearest_image_Å": 15.9}}}, "notes_on_the_results": {"notes_with_values_in_HSE06_unless_they_name_another_method": ["Nb_Hf–S_O(+7) has a charge correction of 4.2 eV, so its energy is less sure.", "Nb_Hf–S_O(+7) fits a point charge poorly, so its correction may be off by 0.3 eV, by a rough estimate.", "Nb_Hf–S_O(-2) has more electrons than such parts usually hold, near the conduction band, so some may be the host's own.", "S_O(+8) moves, in r²SCAN, by -0.21 eV in the large cell, so its energy isn't converged with the size.", "S_O(+8) has a charge correction of 6.5 eV, so its energy is less sure.", "S_O(+8) fits a point charge poorly, so its correction may be off by 0.3 eV, by a rough estimate.", "S_O(+6) has more of the host's atoms off their sites than at 0, so its further carriers may be held by the rearranged host as much as by the defect.", "S_O(+6) has a charge correction of 3.7 eV, so its energy is less sure.", "S_O(+6) fits a point charge poorly, so its correction may be off by 0.2 eV, by a rough estimate.", "S_O(+6) has a state in which atoms of the host have joined or left their sites, which isn't counted, whether the host or a guest holds the further holes. It would lie under the less positive charges for a Fermi level below 1.60 eV. The state that is given lies 1.44 eV above it.", "The search of Nb_Hf–S_O went no further than +8, its own limit, though its parts alone reach +9 in all, so near the valence band a level may be missing and the binding too weak.", "In HSE06 the host traps a hole by itself, 0.10 eV from the band's edge, so a further one that a defect holds no more than 0.05 eV deeper isn't counted."]}, "run_times": ["search of many r²SCAN relaxations, four at a time, in the small cell, 17 runs (96 atoms): 1,372 to 4,105 s each on 16 vCPUs (AMD EPYC).", "r²SCAN relaxation, in the main cell, 120 runs: 73 to 545 s each on 8 vCPUs (AMD EPYC, Intel Xeon).", "HSE06 band edges, in the primitive cell (12 atoms): 17 s on 32 vCPUs (AMD EPYC).", "r²SCAN band edges, in the primitive cell, 2 runs (12 atoms): 8 to 42 s each on 32 vCPUs (AMD EPYC).", "HSE06 relaxation, in the main cell, 57 runs: 7 to 36 s each on one H100.", "r²SCAN relaxation, in the large cell: 94 s on 32 vCPUs (AMD EPYC).", "r²SCAN relaxation, in the large cell, 8 runs: 7 to 15 s each on one H100.", "PBE0 relaxation, in the main cell, 9 runs: 7 to 13 s each on one H100.", "PBE0 band edges, in the primitive cell (12 atoms): 15 s on 32 vCPUs (AMD EPYC)."]}